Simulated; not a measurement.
{"formula": "Cu2ZrAl", "space_group": "Fm-3m", "property": "Bader charges", "method": {"name": "r²SCAN, with Bader's analysis of the density", "program": "our DFT code", "known_error": "In our tests on over 100 crystals, our DFT code's and VASP's mean charges of an element differed by 0.01 e in the median, and by about 0.3 e at most, in perchlorates, where our DFT code's match a calculation with all the electrons."}, "notes": ["A Bader charge is not an oxidation state: in a salt it's usually smaller, and in an alloy it also counts how the atoms share the space.", "Our own script averages the atoms' charges, and gives any maximum of the density on a bond between two like atoms of a non-metal or metalloid to those atoms.", "Electrons between the atoms, as in an electride, count as an atom's unless the density has a maximum there."], "structure": {"cell": {"a": 6.203}, "sites": [["Cu", "8c", 0.25, 0.25, 0.25], ["Zr", "4a", 0, 0, 0], ["Al", "4b", 0.5, 0.5, 0.5]], "relaxed_in": "r²SCAN", "starting_structure": "a calculated one from the Materials Project"}, "values": {"mean_charges_e": {"Cu": -1.16, "Zr": 1.46, "Al": 0.85}, "mean_basin_volumes_Å3": {"Cu": 17.2, "Zr": 13.8, "Al": 11.5}}, "ground_state": {"method": "r²SCAN", "program": "our DFT code", "energy_above_hull_meV_per_atom": 7, "magnetic_order": "none"}, "run_times": {"this_property": ["Our DFT code, r²SCAN single point with Bader charges (4 atoms, 15×15×15 k-mesh): 13 s on 4 vCPUs (AMD EPYC)."]}}